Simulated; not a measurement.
{"formula": "Na4MgNp3N8", "space_group": "R-3m", "property": "Mössbauer parameters", "of": {"nucleus": "237Np"}, "method": {"name": "r²SCAN", "program": "dft", "known_error": "In our tests its isomer shifts missed 6 measured ones by 6 mm/s on average, of a range of 92."}, "notes": ["The parameters are for atoms at rest. They are calculated with harder PAW data than usual. Velocities are for the γ ray of 59.54 keV. The coupling is eQVzz, for the ground level's tabulated quadrupole moment Q of +3886 mb (Stone, IAEA, INDC(NDS)-0833, 2021).", "The isomer shift is against NpAl₂, from the density at the nucleus by a straight line that is fitted to the measured shifts of 6 sites. So few sites, of which only one is in a metal, make the known error itself unsure. The one of Np(VI) was missed by 16 mm/s when it was left out of the fit. We haven't compared this nucleus's calculated couplings with measured ones.", "Spin–orbit coupling is left out, which can move the gradients at and beside Np. In our tests it moved some heavy elements' by next to nothing, and Bi's in Bi₂Se₃ by over half.", "The gradients are those of the magnetic state, whose order, uneven filling of the orbitals or slight distortion can give a site a gradient or an asymmetry that the structure's symmetry forbids.", "The remaining notes are on the crystal's structure and ground state.", "A partly filled 5f shell has several states in r²SCAN, and a calculation can end in one that is up to 0.1 eV per atom above the lowest, with another gap and another ranking of the magnetic orders.", "The ground state's moments on neptunium are the spins alone, without the orbital moments that spin–orbit coupling brings. The real moments on neptunium, and their order, may be quite different, or they may vanish.", "r²SCAN puts the filled 5f levels of neptunium too high and the empty ones too low, so the real gap may be much wider than r²SCAN's.", "With spin–orbit coupling a gap in r²SCAN is usually too narrow, so it needn't be nearer the real one than the gap without.", "r²SCAN can choose the wrong magnetic order, or give one to a crystal that really has none."], "caution": "The crystal's structure or ground state is in some doubt; see the notes after the results.", "structure": {"cell": {"a": 6.779, "c": 16.707}, "sites": [["Na", "3a", 0, 0, 0], ["Na", "9e", 0.5, 0, 0], ["Mg", "3b", 0, 0, 0.5], ["Np", "9d", 0.5, 0, 0.5], ["N", "6c", 0, 0, 0.2304], ["N", "18h", 0.1543, 0.8457, 0.1055]], "relaxed_in": "r²SCAN", "starting_structure": "a calculated one from the Alexandria database"}, "values": {"sites": {"Np": {"isomer_shift_mm_per_s": -47, "quadrupole_coupling_mm_per_s": null}}}, "ground_state": {"method": "r²SCAN", "program": "dft", "energy_above_hull_meV_per_atom": 24, "magnetic_order": "ferrimagnetic", "kind_of_order_is_decided_in_this_method": false}, "notes_on_the_results": {"notes": ["At Np the calculation gives a quadrupole coupling eQVzz of +142.02 mm/s, from Vzz = +72.6 at 64° to its shortest bond (to N) and η = 0.83, with Vzz in 10²¹ V/m².", "No quadrupole coupling is given as a value, since the f shell may be partly filled, and this calculation can't be relied on for which of its orbitals are filled.", "No hyperfine field is given, since at Np it usually comes mostly from the 5f electrons' orbital moment, which needs spin–orbit coupling.", "The remaining notes are on the crystal's structure and ground state.", "The magnetic order is undecided, since the lowest states are too close to rank with confidence."]}, "run_times": {"this_property": ["r²SCAN single point with electric field gradients (16 atoms, 6×6×6 k-mesh, spin-polarised, 800 eV cutoff): 2.8 min on 16 vCPUs (Intel Xeon)."]}}